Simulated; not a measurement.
{"formula": "BaAu2SnSe4", "space_group": "C222_1", "property": "Mössbauer parameters", "of": {"nucleus": "119Sn"}, "method": {"name": "r²SCAN+rVV10", "program": "dft", "known_error": "In our tests its isomer shifts missed 27 measured ones by 0.12 mm/s on average, and its splittings were typically a quarter off, and too large for tin(II)."}, "notes": ["The parameters are for atoms at rest. Velocities are for the γ ray of 23.87 keV. The splitting has the sign of eQVzz, for the excited level's tabulated quadrupole moment Q of −132 mb (Stone, IAEA, INDC(NDS)-0833, 2021).", "The isomer shift is against CaSnO₃ or SnO₂, from the density at the nucleus by a straight line that is fitted to the measured shifts of 27 sites. How well it ranks similar crystals hasn't been tested.", "Spin–orbit coupling is left out, which can move the gradients at and beside Au and Sn. In our tests it moved some heavy elements' by next to nothing, and Bi's in Bi₂Se₃ by over half.", "Where the asymmetry is near 1, the signs and Vzz's axis say little."], "caution": "The crystal's structure or ground state is in some doubt; see the notes after the results.", "values": {"sites": {"Sn": {"isomer_shift_mm_per_s": 1.79, "quadrupole_splitting_mm_per_s": -0.11, "Vzz_1e21_V_per_m2": 1.21, "asymmetry": 0.96, "Vzz_axis": "at 39° to its shortest bond (to Se)"}}}, "structure": {"cell": {"a": 6.977, "b": 11.392, "c": 11.334}, "sites": [["Ba", "4b", 0, 0.2214, 0.25], ["Au", "8c", 0.012, 0.0907, 0.5936], ["Sn", "4a", 0.4893, 0, 0], ["Se", "8c", 0.2081, 0.3185, 0.9999], ["Se", "8c", 0.2221, 0.4871, 0.3144]], "relaxed_in": "r²SCAN+rVV10", "starting_structure": "a guess, made by putting other elements into another crystal's structure, and relaxing or resizing it with learned potentials"}, "ground_state": {"method": "r²SCAN+rVV10", "program": "dft", "energy_above_hull_meV_per_atom": 0, "magnetic_order": "none"}, "notes_on_the_results": {"notes": ["By Löwdin's projections, Sn's valence shell holds 1.31 s and 2.04 p electrons, of which the p orbital along the axis of Vzz holds 0.67 electrons, and the two across it 0.68 each on average. These counts move charge from anions to cations, so they compare only between sites with like neighbours, and to about 0.03 electron. In our tests an imbalance of under 0.2 electron followed the gradient poorly. In a few test crystals an s electron was worth about +3.6 mm/s of shift, and a p electron −0.4.", "The remaining notes are on the crystal's structure and ground state.", "Learned potentials relaxed some other structures of this formula and put them higher, and DFT didn't calculate them, so one may still be lower.", "At its size, the gap in r²SCAN+rVV10 is typically 20 to 40% too narrow, by our tests, and can be under half the real one."]}, "run_times": {"this_property": ["r²SCAN+rVV10 single point with electric field gradients (16 atoms, 96 k-points): 19 s on 16 vCPUs (AMD EPYC).", "r²SCAN+rVV10 single point (16 atoms, 96 k-points): 27 s on 16 vCPUs (AMD EPYC).", "Together these used 12 vCPU-minutes."]}}